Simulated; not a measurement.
{"formula": "Ba2Ti7O16", "space_group": "R-3", "property": "electronic permittivity and Born charges", "method": {"name": "HSE06 perturbation theory, with the ions held, on the structure from r²SCAN", "program": "dft", "known_error": "In our tests of HSE06 on 19 crystals without moments, the electronic permittivity was typically 2% from the measured one, and at worst 35% too low."}, "notes": ["The indices and the reflectance, at normal incidence, hold well below the gap and above the vibrations, and the polarisability is by Clausius and Mossotti's relation. A single permittivity is a mean over directions, and the single index and the reflectance follow from the mean electronic permittivity. The principal indices are listed lowest first, and the birefringence is their spread.", "Tensors have x along a and y in the plane of a and b, and a Born tensor is that of the atom at its site's listed position, with a row for each direction of the field. An element's sites are numbered in the structure's order.", "The remaining notes are on the crystal's structure and ground state.", "The gap in r²SCAN is typically 20 to 30% too narrow, by our tests."], "caution": "Some of these results are doubtful; see the notes after them.", "structure": {"cell": {"a": 6.168, "c": 25.366}, "sites": [["Ba", "6c", 0, 0, 0.3337], ["Ti", "3a", 0, 0, 0], ["Ti", "18f", 0.0021, 0.3681, 0.8818], ["O", "6c", 0, 0, 0.2301], ["O", "6c", 0, 0, 0.436], ["O", "18f", 0.0057, 0.2589, 0.9526], ["O", "18f", 0.0161, 0.2803, 0.138]], "relaxed_in": "r²SCAN", "starting_structure": "a guess, made by putting other elements into a known structure and scaling its cell"}, "values": {"electronic_permittivity": 5.75, "refractive_index": 2.4, "principal_refractive_indices": [2.364, 2.364, 2.465], "birefringence": 0.1, "reflectance_below_the_gap": 0.169, "electronic_polarisability_Å3_per_formula_unit": 40.8, "electronic_permittivity_tensor": [[5.59, 0, 0], [0, 5.59, 0], [0, 0, 6.07]], "born_charges_e": [{"site": "Ba", "mean": 2.83, "tensor": [[2.58, 0, 0], [0, 2.58, 0], [0, 0, 3.32]]}, {"site": "Ti1", "mean": 7.05, "tensor": [[6.2, -0.09, 0], [0.09, 6.2, 0], [0, 0, 8.76]]}, {"site": "Ti2", "mean": 5.54, "tensor": [[5.6, 0.8, 0.52], [0.78, 5.19, -0.63], [0.28, -0.46, 5.85]]}, {"site": "O1", "mean": -2.95, "tensor": [[-3.54, 0.26, 0], [-0.26, -3.54, 0], [0, 0, -1.75]]}, {"site": "O2", "mean": -2.64, "tensor": [[-3.09, -0.29, 0], [0.29, -3.09, 0], [0, 0, -1.73]]}, {"site": "O3", "mean": -3.13, "tensor": [[-2.01, 0.57, -0.86], [0.55, -2.74, 1.39], [-0.84, 1.38, -4.63]]}, {"site": "O4", "mean": -2.67, "tensor": [[-3.1, -0.4, 0.29], [-0.42, -2.29, -0.08], [0.09, 0.01, -2.63]]}]}, "ground_state": {"method": "r²SCAN", "program": "dft", "energy_above_hull_meV_per_atom": 146, "magnetic_order": "none"}, "notes_on_the_results": {"notes": ["The structure's stability wasn't tested in HSE06. In r²SCAN a vibration at Γ is imaginary, at 57i cm⁻¹."]}, "run_times": {"this_property": ["HSE06 single point (25 atoms, 25 k-points): 17 s on 16 vCPUs (AMD EPYC).", "HSE06 DFPT permittivity and Born charges with their ground state (25 atoms, 25 k-points): 11 min on 16 vCPUs (AMD EPYC).", "Together these used 3.0 vCPU-hours."]}}